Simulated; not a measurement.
{"formula": "In8As", "space_group": "I4/mmm", "property": "relaxed structure and formation energy", "method": {"name": "r²SCAN", "program": "dft", "known_error": "On alloys and other crystals with few anions or none in our tests, it missed measured formation enthalpies by 0.05 eV per atom and volumes by 1.5% on average. Its competing phases and elements may have used any of our builds. Put on one zero, their energies agreed within 0.13 meV per atom in nine of ten, but about one magnetic run in fifty ended in another state."}, "notes": ["The hull is built from a list of measured and predicted phases of these elements, in the same method. Most of those were relaxed by a learned potential and then loosely by DFT, which in a few left the potential's cell as it was.", "The states at the Fermi level are averaged over about 0.1 eV.", "A label such as In1 counts that element's sites, in the structure's order.", "Our list of phases has no other structure of this formula, so none was compared."], "structure": {"cell": {"a": 9.321, "c": 5.357}, "sites": [["In", "8h", 0.3363, 0.3363, 0], ["In", "8i", 0.3208, 0, 0], ["As", "2a", 0, 0, 0]], "relaxed_in": "r²SCAN", "before_relaxation": {"source": "a calculated one from the Alexandria database", "space_group": "I4/mmm", "cell": {"a": 9.758, "c": 5.059}, "sites": [["In", "8h", 0.3388, 0.3388, 0], ["In", "8i", 0.3243, 0, 0], ["As", "2a", 0, 0, 0]]}}, "values": {"formation_energy_eV_per_atom": 0.042, "energy_above_hull_meV_per_atom": 143, "cohesive_energy_eV_per_atom": 2.41, "band_gap_eV": 0.0, "states_at_fermi_level_per_eV_per_atom": 0.45, "unenhanced_sommerfeld_coefficient_mJ_per_K2_per_mol_of_atoms": 1.05, "density_g_per_cm3": 7.09, "volume_Å3_per_atom": 25.85, "magnetic_order": "none", "dimensions_of_bonding": 3, "is_polar": false, "nearest_neighbours_Å": {"In–As": 2.99, "In–In": 3.05}, "neighbours": {"In1": "10 In at 3.05 to 3.51 Å and 2 As at 3.44 Å", "In2": "1 As at 2.99 Å and 11 In at 3.14 to 3.57 Å", "As": "12 In (4 at 2.99 and 8 at 3.44 Å)"}, "lowest_mixture_of_other_formulas": [{"formula": "In", "space_group": "Cmce", "share_of_atoms": 0.778, "formation_energy_eV_per_atom": -0.019, "lies_below_the_elements_reference": true, "structure_is_by_analogy": true}, {"formula": "InAs", "space_group": "F-43m", "share_of_atoms": 0.222, "formation_energy_eV_per_atom": -0.39, "structure_is_from": "the Materials Project"}], "energy_above_that_mixture_meV_per_atom": 143}, "notes_on_the_results": {"notes": ["DFT reaches this structure both by itself and after a learned potential has taken the relaxation's first steps. No distortion of lower symmetry was looked for, except any that an order of spins or orbitals brings, so the crystal may be unstable against one.", "The formation energy is relative to tetragonal In and black As (not its usual form).", "No moments survive from a start with parallel spins."]}, "run_times": {"relaxation_and_ground_state": ["The learned potential PET-MAD, first guess at the structure, which DFT may not use (9 atoms): 10 s on 4 vCPUs (Intel Xeon).", "r²SCAN single point, 4 runs (9 atoms): from 13 s (160 k-points, light settings) to 17 s (160 k-points, spin-polarised, light settings) on 4 vCPUs (Intel Xeon), summing to 61 s.", "r²SCAN relaxation, 3 runs (9 atoms): from 25 s (81 k-points, 6 steps) to 42 s (160 k-points, 6 steps) on 4 vCPUs (Intel Xeon), summing to 98 s.", "r²SCAN relaxation (9 atoms, 384 k-points, 5 steps): 12 s on 16 vCPUs (AMD EPYC).", "r²SCAN single point with band energies (9 atoms, 180 k-points, bands at 94 k-points): 5 s on 16 vCPUs (AMD EPYC).", "Together these used 16 vCPU-minutes."]}}